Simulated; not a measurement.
{"formula": "Sr3O2Cl2", "space_group": "C2/m", "property": "spin–orbit splittings at the band edges", "method": {"name": "r²SCAN with spin–orbit coupling", "program": "dft", "known_error": "In our tests on 11 semiconductors with no atom heavier than tellurium, r²SCAN's split-off energies were typically 5% under the measured ones (in Carrier and Wei, arXiv:cond-mat/0403409), while its gaps are usually too narrow, and its spin splittings have had only one test against measurement (Sakano et al., arXiv:1205.3005)."}, "notes": ["The bands, and so the gap, were made self-consistent with spin–orbit coupling, with no atom moved.", "The crystal has an inversion, which with time reversal keeps every level twofold, so no band's spins are split.", "Coordinates of k are in the reciprocal axes of the conventional cell.", "The remaining notes are on the crystal's structure and ground state.", "The gap in r²SCAN+rVV10 is typically 20 to 30% too narrow, by our tests."], "structure": {"cell": {"a": 13.772, "b": 4.013, "c": 6.976, "beta": 118.65}, "sites": [["Sr", "2a", 0, 0, 0], ["Sr", "4i", 0.2211, 0, 0.6755], ["O", "4i", 0.1788, 0, 0.304], ["Cl", "4i", 0.4071, 0, 0.1833]], "relaxed_in": "r²SCAN+rVV10", "starting_structure": "a calculated one from the Alexandria database"}, "values": {"r²SCAN_gap_without_the_coupling_eV": 3.44, "r²SCAN_gap_with_the_coupling_eV": 3.44, "valence_top_at": "near k = (0.47, 0.5, 0.03)", "conduction_bottom_at": "Γ", "valence_spin_splitting_meV": 0, "valence_spin_splitting_coefficient_α_eV_Å": 0, "conduction_spin_splitting_meV": 0, "conduction_spin_splitting_coefficient_α_eV_Å": 0}, "ground_state": {"method": "r²SCAN+rVV10", "program": "dft", "energy_above_hull_meV_per_atom": 88, "magnetic_order": "none"}, "notes_on_the_results": {"notes": ["Without the coupling, neither edge is a threefold level that lies clear of the other bands, so no split-off energy is given."]}, "run_times": {"this_property": ["r²SCAN single point, 2 runs (7 atoms): 4 s (60 k-points) and 27 s (243 k-points) on 4 vCPUs.", "r²SCAN single point with band energies, 2 runs (7 atoms, 60 k-points): 6 s (bands at 27 k-points) and 21 s (bands at 117 k-points) on 4 vCPUs.", "r²SCAN+SOC single point with band energies (7 atoms, 60 k-points, with a search for the band edges over many further k-points): 10 s on 16 vCPUs (Intel Xeon).", "Together these used 6.5 vCPU-minutes."]}}